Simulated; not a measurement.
{"formula": "Np2VCl8", "space_group": "C2/m", "property": "electric field gradients and quadrupole couplings", "method": {"name": "r²SCAN+U+rVV10 (U = 1 eV on V)", "program": "dft", "known_error": "In our tests on 74 crystals, none a known magnet or with a U, 83 quadrupole couplings lay typically 10% from the measured ones, but small ones can be far off, and in four salts with nearly degenerate d orbitals Fe's Mössbauer splittings were mostly 1.6 to 3 times too large."}, "notes": ["The gradients are for atoms at rest. Vzz is the tensor's principal value of largest size. A coupling is the size of eQVzz/h, for the isotope's tabulated quadrupole moment Q (Stone, IAEA, INDC(NDS)-0833, 2021). A site's number counts its element's sites in the structure's order.", "Spin–orbit coupling is left out, which can move the gradients at and beside Np. In our tests it moved some heavy elements' by next to nothing, and Bi's in Bi₂Se₃ by over half.", "The gradients are those of the magnetic state, whose order, uneven filling of the orbitals or slight distortion can give a site a gradient or an asymmetry that the structure's symmetry forbids. Where it makes a site's atoms differ, the largest is given. An NQR line leaves out the hyperfine field of that order, which would split it.", "The remaining notes are on the crystal's structure and ground state.", "A partly filled 5f shell has several states in r²SCAN, and a calculation can end in one that is up to 0.1 eV per atom above the lowest, with another gap and another ranking of the magnetic orders.", "The ground state's moments on neptunium are the spins alone, without the orbital moments that spin–orbit coupling brings. The real moments on neptunium, and their order, may be quite different, or they may vanish.", "r²SCAN puts the filled 5f levels of neptunium too high and the empty ones too low, so the real gap may be much wider than r²SCAN's, as it was by 1.5 to 2 eV in our tests of three dioxides.", "With spin–orbit coupling a gap in r²SCAN+U+rVV10 is usually too narrow, so it needn't be nearer the real one than the gap without.", "r²SCAN+U+rVV10 can choose the wrong magnetic order, or give one to a crystal that really has none."], "caution": "Some of these results are doubtful; see the notes after them.", "structure": {"cell": {"a": 19.683, "b": 3.904, "c": 7.252, "beta": 94.84}, "sites": [["Np", "4i", 0.3453, 0, 0.6777], ["V", "2a", 0, 0, 0], ["Cl", "4i", 0.1027, 0, 0.5297], ["Cl", "4i", 0.1267, 0, 0.0274], ["Cl", "4i", 0.2608, 0, 0.3111], ["Cl", "4i", 0.4916, 0, 0.777]], "relaxed_in": "r²SCAN+U+rVV10 (U = 1 eV on V)", "starting_structure": "a calculated one from the Alexandria database"}, "values": {"sites": {"Np": {"Vzz_1e21_V_per_m2": null}, "V": {"Vzz_1e21_V_per_m2": 0.99, "asymmetry": 0.81, "isotope": "51V", "quadrupole_coupling_size_MHz": 1.25, "highest_NQR_line_MHz": 0.249}, "Cl1": {"Vzz_1e21_V_per_m2": -5.26, "asymmetry": 0.16, "Vzz_axis": "at 86° to its shortest bond (to Np)", "isotope": "35Cl", "quadrupole_coupling_size_MHz": 10.4, "highest_NQR_line_MHz": 5.22}, "Cl2": {"Vzz_1e21_V_per_m2": -1.74, "asymmetry": 0.85, "Vzz_axis": "at 59° to its shortest bond (to V)", "isotope": "35Cl", "quadrupole_coupling_size_MHz": 3.44, "highest_NQR_line_MHz": 1.92}, "Cl3": {"Vzz_1e21_V_per_m2": -2.52, "asymmetry": 0.87, "Vzz_axis": "at 76° to its shortest bond (to Np)", "isotope": "35Cl", "quadrupole_coupling_size_MHz": 4.97, "highest_NQR_line_MHz": 2.78}, "Cl4": {"Vzz_1e21_V_per_m2": -4.65, "asymmetry": 0.7, "Vzz_axis": "at 59° to its shortest bond (to V)", "isotope": "35Cl", "quadrupole_coupling_size_MHz": 9.18, "highest_NQR_line_MHz": 4.95}}}, "ground_state": {"method": "r²SCAN+U+rVV10", "program": "dft", "energy_above_hull_meV_per_atom": 51, "magnetic_order": "ferrimagnetic", "kind_of_order_is_decided_in_this_method": false}, "notes_on_the_results": {"notes": ["In 10²¹ V/m², Vzz comes out as −18.6 (asymmetry 0.43) at Np. That isn't given as a value, since the f shell may be partly filled, and this calculation can't be relied on for which of its orbitals are filled.", "By Löwdin's projections, Cl1's p orbital along the axis of Vzz holds 1.84 electrons, and the two across it 1.75 each on average; Cl3's p orbital along the axis of Vzz holds 1.84 electrons, and the two across it 1.77 each on average; Cl4's p orbital along the axis of Vzz holds 1.87 electrons, and the two across it 1.80 each on average. These counts move charge from anions to cations, so they compare only between sites with like neighbours, and to about 0.03 electron. In our tests an imbalance of under 0.2 electron followed the gradient poorly.", "Where the asymmetry is near 1, Vzz's sign and axis say little.", "The remaining notes are on the crystal's structure and ground state.", "The magnetic order is undecided, since the lowest states are too close to rank with confidence."]}, "run_times": {"this_property": ["r²SCAN+U+rVV10 single point with electric field gradients (11 atoms, 160 k-points, spin-polarised): 71 s on 16 vCPUs (Intel Xeon).", "r²SCAN+U+rVV10 single point (11 atoms, 160 k-points, spin-polarised): 29 s on 16 vCPUs (AMD EPYC).", "Together these used 27 vCPU-minutes."]}}